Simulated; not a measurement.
{"series": "Substitutional Fe at the 30° Shockley partial in diamond-cubic elements", "what_changes": "the host", "about": "These values are gathered from the members' own records, and the series may have further members that aren't given here. A pair of members is compared in the methods that have both. The methods disagree on it if two put it in opposite orders, each by more than any stated margin, and it's otherwise too close to tell if one is within that margin. Signs are counted likewise. A percentage is null where the mean size is within the margin. Agreement between methods doesn't show that they're right.", "quantities": [{"quantity": "the binding energy at the best place found, with the Fermi level at mid-gap unless a note says otherwise, in eV (positive for attraction)", "methods_and_checks": ["Plane-wave PAW DFT, on periodic arrays of dislocations 1 to 4 nm apart. r²SCAN relaxed the structures, and the other methods are single points. This kind of calculation missed its small check against measurements. In Si, r²SCAN binds neutral O 44% and neutral B 90% more strongly than measured, and neutral Au 53% more weakly, though measurements average over sites. A weaker check of sites, mostly against images of nitride alloys, passed with 9 of 10: in eight cases in GaN, AlN and diamond (four from one experiment) r²SCAN puts the solute on the observed side of the core, as its size alone would, and in GaN it picks the dislocation that gathers more Al, but not the one that gathers more Mg. Binding energies in other hosts, and the charge levels, are unchecked."], "members": [{"member": "Si", "note": "Its charge is −1 at the core and −1 in the perfect crystal.", "r²SCAN": 0.83, "HSE06": 0.85, "dielectric-dependent r²SCAN hybrid": 0.79}, {"member": "Ge", "note": "Its charge is −1 at the core and −1 in the perfect crystal. Its record lists doubts.", "r²SCAN": 0.62, "HSE06": 0.76, "dielectric-dependent r²SCAN hybrid": 0.62}], "agreement": {"margin": 0.03, "all methods": {"on_each_member's_sign": {"agree": 2, "disagree": 0}, "on_each_pair's_order": {"agree": 1, "disagree": 0}}, "HSE06 against r²SCAN": {"on_each_member's_sign": {"agree": 2, "disagree": 0}, "on_each_pair's_order": {"agree": 1, "disagree": 0}, "mean_difference": 0.08, "mean_absolute_difference_as_percent_of_the_mean_size": 11.0, "mean_absolute_difference_in_changes_between_members_as_percent_of_their_mean_size": 57.1}, "dielectric-dependent r²SCAN hybrid against r²SCAN": {"on_each_member's_sign": {"agree": 2, "disagree": 0}, "on_each_pair's_order": {"agree": 1, "disagree": 0}, "mean_difference": -0.02, "mean_absolute_difference_as_percent_of_the_mean_size": 2.8, "mean_absolute_difference_in_changes_between_members_as_percent_of_their_mean_size": 19.0}}}]}